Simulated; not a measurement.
{"formula": "Li6Mn2O7", "space_group": "P-1", "property": "effective masses", "method": {"name": "r²SCAN+U without spin–orbit coupling or phonons, as the bare bands' conductivity masses, averaged over each edge's carriers at 300 K", "program": "The DFT code and BoltzTraP2 26.3.1"}, "notes": ["A carrier's mass is the harmonic mean over directions.", "The distance to the next band is the least at one k-point, among the states within 0.1 eV of the edge.", "The moments are held in their order, which a real crystal may have lost at 300 K. Another order, even of nearly the same energy, can halve or double a heavy mass.", "These masses can depend strongly on the U, and with the same U two codes differed by a quarter in one of our tests. Real carriers in such a crystal may hop as small polarons, which are left out.", "The remaining notes are on the crystal's structure and ground state.", "In our tests on oxides, the gap in r²SCAN with a U missed measured ones by 0.5 eV on average, and was about as often too wide as too narrow.", "r²SCAN+U can choose the wrong magnetic order, or give one to a crystal that really has none."], "caution": "Some of these results are doubtful; see the notes after them.", "values": {"electron_mass_mₑ": 9.3, "electron_masses_by_direction_mₑ": {"at 23° from the normal to the ac plane": 5.6, "at 20° from a": 10, "at 21° from the normal to the ab plane": 22}, "electron_density_of_states_mass_mₑ": 9.0, "effective_density_of_conduction_states_at_300_K_per_cm3": 6.8e+20, "distance_to_the_next_conduction_band_of_its_spin_eV": 0.12, "hole_mass_mₑ": 5.1, "hole_masses_by_direction_mₑ": {"at 13° from [1−1−1]": 2.8, "at 9° from [01−1]": 7.8, "at 16° from [110]": 11}, "hole_density_of_states_mass_mₑ": 7.1, "effective_density_of_valence_states_at_300_K_per_cm3": 4.8e+20, "distance_to_the_next_valence_band_of_its_spin_eV": 0.01}, "structure": {"cell": {"a": 4.908, "b": 4.94, "c": 5.685, "alpha": 88.2, "beta": 73.24, "gamma": 78.19}, "sites": [["Li", "2i", 0.265, 0.5797, 0.4396], ["Li", "2i", 0.2762, 0.1309, 0.1681], ["Li", "2i", 0.2967, 0.1409, 0.691], ["Mn", "2i", 0.2453, 0.6378, 0.931], ["O", "1a", 0, 0, 0], ["O", "2i", 0.0048, 0.505, 0.771], ["O", "2i", 0.4635, 0.7604, 0.6442], ["O", "2i", 0.4858, 0.717, 0.1192]], "relaxed_in": "r²SCAN+U (U = 1.7 eV on Mn)", "starting_structure": "a calculated one from the Open Quantum Materials Database"}, "ground_state": {"method": "r²SCAN+U", "program": "dft", "energy_above_hull_meV_per_atom": 31, "magnetic_order": "antiferromagnetic"}, "notes_on_the_results": {"notes": ["The magnetic cell is twice as large as the crystal's primitive cell. That folds the bands, so the next band can be the same one, brought from another wavevector."], "on_the_method": {"known_error": "We have no test on magnets or on bands as narrow as its electrons' and holes', whose masses depend strongly on the functional and the U, and whose real carriers often hop as small polarons."}}, "run_times": {"this_property": ["r²SCAN+U single point with band energies, 6 runs (30 atoms, 160 k-points, spin-polarised): from 28 s (bands at 2 k-points) to 56 s (bands at 320 k-points) on 16 vCPUs, summing to 3.6 min.", "BoltzTraP2, band interpolation and Boltzmann transport (30 atoms, 18 bands, 579 irreducible k-points): 12 s on 4 vCPUs (AMD EPYC).", "Together these used 58 vCPU-minutes."]}}